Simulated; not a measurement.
{"formula": "NaBiCd2Cl8", "space_group": "P2/m", "property": "band gap", "method": {"name": "HSE06, without phonons or spin–orbit coupling, but for the values that name the coupling", "program": "dft", "known_error": "In our tests on 56 compounds of Tl, Pb or Bi, HSE06 without spin–orbit coupling missed the measured gap by 0.5 eV on average, and was usually too wide."}, "notes": ["HSE06's band edges were sought on its k-mesh, at points where the ground state's bands lie at or near their edges, and where its own levels pointed to a narrower gap. So a place that symmetry doesn't fix is usually taken from those bands, and is only rough.", "The change that spin–orbit coupling makes to the gap is from HSE06 made self-consistent with it.", "In our tests on 16 gaps under 4 eV, HSE06 with the coupling was 0.2 eV narrower than measured on average, and it can be 1 eV narrower in an ionic crystal.", "Coordinates of k are in the reciprocal axes of the conventional cell."], "structure": {"cell": {"a": 6.056, "b": 7.97, "c": 6.414, "beta": 90.01}, "sites": [["Na", "1a", 0, 0, 0], ["Bi", "1b", 0, 0.5, 0], ["Cd", "2l", 0.5, 0.2374, 0.5], ["Cl", "2m", 0.263, 0, 0.3451], ["Cl", "2n", 0.2647, 0.5, 0.3506], ["Cl", "4o", 0.2512, 0.2534, 0.8366]], "relaxed_in": "r²SCAN+rVV10", "starting_structure": "a calculated one from the Alexandria database"}, "values": {"band_gap_eV": 4.0, "gap_type": "indirect", "valence_top_at": "near k = (0.32, 0.5, 0.25)", "conduction_bottom_at": "zone-boundary point k = (0.5, 0, 0)", "least_direct_gap_eV": 4.18, "least_direct_gap_at": "near k = (0.4, 0.02, 0.11)", "band_gap_with_spin_orbit_eV": 3.29, "least_direct_gap_with_spin_orbit_eV": 3.42}, "ground_state": {"method": "r²SCAN+rVV10", "program": "dft", "energy_above_hull_meV_per_atom": 22, "band_gap_eV": 3.46, "band_gap_with_spin_orbit_eV": 2.79, "magnetic_order": "none"}, "run_times": {"this_property": ["HSE06 single point with band energies, 2 runs (12 atoms): 20 s (16 k-points, bands at 3 k-points) and 33 s (3×3×3 k-mesh, bands at 10 k-points) on 16 vCPUs (Intel Xeon).", "HSE06+SOC single point with band energies (12 atoms, 16 k-points, bands at 3 k-points): 1.9 min on 16 vCPUs (Intel Xeon).", "Together these used 44 vCPU-minutes."]}}